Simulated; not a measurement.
{"property": "core-level binding energies and their shifts (XPS)", "surface": "bare Ru(0001)", "species": "AlMe3 (trimethylaluminium), after a reaction on the surface. It is split into CH3Al (bonded to the surface's Ru) and 2 × CH3 (bonded to the surface's Ru). Within the adsorbate 2 Al–C bonds opened.", "structure_from": "r²SCAN+rVV10 in our DFT code relaxed it, after a search with a learned potential. That search was for the whole adsorbate and met this product on the way, so other products may lie lower, and the barrier to it wasn't calculated. In that functional it lies at -3.25 eV from the clean slab and the free adsorbate.", "series": ["Core levels of the products of the adsorption of the methylaluminium chlorides on bare Ru(0001), changing the number of Cl", "Core levels of the products of the adsorption of compounds of Al on bare Ru(0001), changing the ligands", "Core levels of the products of the adsorption of the compounds MMe3 on bare Ru(0001), changing the central atom M", "Core levels of the products of the adsorption of AlMe3 on the close-packed faces of bare metals, changing the metal", "Core levels of the products of the adsorption of AlMe3 on the metals, nitrides and oxides that meet in selective deposition, changing the surface", "Core levels of the products of the adsorption of AlMe3 on Ru(0001), changing how the surface is ended"], "slab": "The slab was cut from the bulk crystal, with 4 atomic layers. The lowest 2 are held at the bulk's places. Here its cell has 64 Ru, Al, 3 C and 9 H in all, on 1.01 nm², which makes 0.99 of the added species per nm².", "definition": "A binding energy is the energy that takes one electron out of that atom's core shell, with the other electrons relaxed and the nuclei held, as in the main line of an X-ray photoelectron spectrum (XPS). It counts from the Fermi level. For a shift from a gas, the clean face's work function is added. A shift is this line less the other, so that a positive one is a higher binding energy. Its initial-state part is the change in the depth of the shell's Kohn–Sham level without a hole, and its final-state part is the rest, which is negative where the hole is better screened. Satellites, multiplets and vibrations are left out.", "method": "Plane-wave PAW DFT in VASP 6.6.1, in r²SCAN, RPBE and PBEsol, all on that one structure, with a cutoff of 450 eV, real-space projectors, Gaussian smearing of 0.15 eV, a shifted 3×3 mesh, and the Coulomb kernel cut off across the vacuum. The PAW files are Ru, Al_GW, C and H. Each energy is the difference of two self-consistent total energies, with and without the hole (ΔSCF). The hole is spherical and has no spin, and the rest of the core is frozen. The runs have no spin. The electron goes to the Fermi level. Our own classical correction, for a charge and its mirror image with the calculated dipole, takes out the repulsion of the hole's periodic images. Charges are Bader's, from critic2, and count the hole's own. They're only a rough guide to a shift, since a hole makes its atom's basin swell, and the border between two atoms of one element moves easily. So a species' gain of Bader electrons overstates what the hole draws from the slab, most of all where its atom is bonded to the surface. A bond here is a distance within about 0.4 Å of the sum of two covalent radii. For H that is 0.3 Å, so a line's fragment may be named without an H that bridges to the surface.", "scale": "The calculation gives only differences, so each functional is made to match one measured line of each element, which no shift depends on: Al 2p3/2 at 72.7 eV from the Fermi level in aluminium (as given by Preobrajenski et al., 2021); C 1s at 290.84 eV in CH4 gas (as given by Wang and Chong, 2025); Ru 3d5/2 at 280 eV from the Fermi level in ruthenium (as given by the X-Ray Data Booklet).", "known_errors": "Our lab check was on faces of metals, clean and with atoms or small molecules. r²SCAN missed 19 measured shifts of the substrate's own top atoms by 0.07 eV on average, or 20% of their mean size (RPBE by 0.06 eV and PBEsol by 0.06 eV), and by 0.1 at most, and had the right sign in 15 of the 15 of 0.2 eV or more. It missed 34 binding energies by 0.20 eV on average, or 0.05% (RPBE by 0.26 eV and PBEsol by 0.27 eV), and by 0.7 at most. In a change of those from one species or surface to another it missed by 0.29 eV, or 23% of the changes' mean size. That met our own marks. It had no case like this one, with such a species on this sort of substrate, so these values' errors may be larger. The scale of Al is set in a metallic crystal, and carries over to other materials less well. On such scales r²SCAN's binding energies of gases were off from measurements by -0.1 to +0.1 eV for Sn, -1.2 to -0.3 eV for Ti, -1.1 to -0.3 eV for Cr, +0.3 to +0.4 eV for Fe and +0.2 to +0.9 eV for Co (at most 0.3%), and no other element was tested. A distance between such a line and another element's has that error too, and shifts between like compounds should be surer. On the molecules by which we chose the PAW files, r²SCAN's shifts differed on average from those of all-electron PySCF, whose whole core relaxes, by 0.15 eV for Al (6%; 6 molecules; 0.09 eV in the final-state part alone), 0.05 eV for C (1%; 10 molecules; 0.03 eV in the final-state part alone) and 0.34 eV for Ru (5%; 3 molecules; 0.07 eV in the final-state part alone). In tests on Al, Cu or Ru, a line moved by 0.02 eV on average and 0.07 at most with the holes twice as far apart, at the same coverage (6 holes, in PBEsol); by 0.01 eV on average and 0.02 at most with a finer k-mesh (6 holes, in PBEsol); by 0.04 eV on average and 0.14 at most with a cutoff of 600 eV and exact projectors (6 holes, in r²SCAN). At the top of a tall species the holes' distance moved one by 0.11 eV. No thicker slab of a metal was tested. No shift of a surface species from a free molecule was checked against measurements, and such a one also has the error of the face's vacuum level. The lines are for this coverage, and include the field of the species in the other cells. In three PBEsol tests outside metals, a quarter of the coverage moved a line by 0.14 to 0.37 eV, or 14 to 27% of the species' change to the vacuum level. A line also depends on its structure: bonds 0.02 Å shorter moved one molecule's Hf 4f by 0.22 eV.", "substrate": {"about": "Its own lines are of a hole in a supercell of 96 atoms of the bulk crystal, at the slab's calculated lattice. The scales' crystals have lattices of their own, so even a pure metal's line can differ a little from the one that sets its scale.", "binding_energy_eV": {"Ru 3d5/2": {"r²SCAN": 279.99, "RPBE": 280.0, "PBEsol": 279.99}}, "clean_face's_work_function_eV": {"r²SCAN": 5.05, "RPBE": 4.87, "PBEsol": 5.17}, "work_function_with_the_species_in_r²SCAN_eV": 4.29}, "lines": [{"line": "Al 2p3/2", "atom": "Al1", "which_is": "Al in CH3Al, bonded to C, and to 3 Ru of the surface", "atoms_like_it_with_itself": 1, "bond_lengths_ang": {"C": [1.95], "surface Ru": [2.51, 2.54, 2.59]}, "height_over_the_clean_face's_outermost_heavy_atom_ang": 2.0, "binding_energy_eV": {"r²SCAN": 72.16, "RPBE": 72.24, "PBEsol": 72.28}, "shifts": [{"from": "free AlMe3's Al bonded to 3 C", "eV": {"r²SCAN": -2.13, "RPBE": -2.17, "PBEsol": -1.86}, "initial-state_part_in_r²SCAN_eV": 1.45, "final-state_part_in_r²SCAN_eV": -3.58}], "in_r²SCAN": {"bader_charge_without_and_with_the_hole_e": [1.78, 0.78], "species'_gain_of_bader_electrons_with_the_hole": 1.83, "correction_for_the_hole's_images_already_included_eV": 0.0}}, {"line": "C 1s", "atom": "C2", "which_is": "C in CH3, bonded to 3 H, and to 3 Ru of the surface", "atoms_like_it_with_itself": 2, "bond_lengths_ang": {"H": [1.11, 1.12, 1.12], "surface Ru": [2.28, 2.28, 2.3]}, "height_over_the_clean_face's_outermost_heavy_atom_ang": 1.7, "binding_energy_eV": {"r²SCAN": 284.18, "RPBE": 284.25, "PBEsol": 284.3}, "shifts": [{"from": "free AlMe3's C bonded to 3 H and Al", "eV": {"r²SCAN": -0.23, "RPBE": -0.32, "PBEsol": -0.07}, "initial-state_part_in_r²SCAN_eV": 3.04, "final-state_part_in_r²SCAN_eV": -3.27}], "in_r²SCAN": {"bader_charge_without_and_with_the_hole_e": [-0.46, -1.19], "species'_gain_of_bader_electrons_with_the_hole": 0.71, "correction_for_the_hole's_images_already_included_eV": -0.01}}, {"line": "C 1s", "atom": "C3", "which_is": "C in CH3Al, bonded to 3 H and Al", "atoms_like_it_with_itself": 1, "bond_lengths_ang": {"H": [1.09, 1.09, 1.09], "Al": [1.95]}, "height_over_the_clean_face's_outermost_heavy_atom_ang": 3.9, "binding_energy_eV": {"r²SCAN": 283.5, "RPBE": 283.59, "PBEsol": 283.6}, "shifts": [{"from": "free AlMe3's C bonded to 3 H and Al", "eV": {"r²SCAN": -0.91, "RPBE": -0.98, "PBEsol": -0.77}, "initial-state_part_in_r²SCAN_eV": 1.14, "final-state_part_in_r²SCAN_eV": -2.05}], "in_r²SCAN": {"bader_charge_without_and_with_the_hole_e": [-0.78, -1.36], "species'_gain_of_bader_electrons_with_the_hole": 0.82, "correction_for_the_hole's_images_already_included_eV": -0.18}}, {"line": "Ru 3d5/2", "atom": "Ru4", "which_is": "surface Ru bonded to 9 Ru, and to C of the species", "atoms_like_it_with_itself": 6, "bond_lengths_ang": {"Ru": "2.60 to 2.72", "species C": [2.29]}, "height_over_the_clean_face's_outermost_heavy_atom_ang": 0.0, "binding_energy_eV": {"r²SCAN": 279.73, "RPBE": 279.74, "PBEsol": 279.76}, "shifts": [{"from": "the substrate's own line", "eV": {"r²SCAN": -0.26, "RPBE": -0.25, "PBEsol": -0.23}, "initial-state_part_in_r²SCAN_eV": -0.2, "final-state_part_in_r²SCAN_eV": -0.06}], "in_r²SCAN": {"bader_charge_without_and_with_the_hole_e": [0.06, -0.23], "range_of_the_like_atoms'_initial-state_shifts_from_this_one_eV": [-0.03, 0.06], "correction_for_the_hole's_images_already_included_eV": 0.0}}, {"line": "Ru 3d5/2", "atom": "Ru5", "which_is": "surface Ru bonded to 9 Ru, and to Al of the species", "atoms_like_it_with_itself": 3, "bond_lengths_ang": {"Ru": "2.59 to 2.75", "species Al": [2.51]}, "height_over_the_clean_face's_outermost_heavy_atom_ang": 0.0, "binding_energy_eV": {"r²SCAN": 279.6, "RPBE": 279.61, "PBEsol": 279.61}, "shifts": [{"from": "the substrate's own line", "eV": {"r²SCAN": -0.39, "RPBE": -0.39, "PBEsol": -0.39}, "initial-state_part_in_r²SCAN_eV": -0.36, "final-state_part_in_r²SCAN_eV": -0.03}], "in_r²SCAN": {"bader_charge_without_and_with_the_hole_e": [-0.46, -0.67], "correction_for_the_hole's_images_already_included_eV": 0.0}}], "agreement_of_the_functionals": {"shifts_whose_sign_they_agree_on": 4, "shifts_whose_sign_they_disagree_on": 0, "other_shifts_within_0.1_eV_of_zero_in_one_or_more": 1, "their_mean_span": "0.16 eV, or 21% of the shifts' mean size"}, "clean_face's_top_atoms'_binding_energies_in_r²SCAN_eV": ["Ru bonded to 9 Ru, 0.0 Å deep: 279.65", "Ru bonded to 12 Ru, 2.0 Å deep: 280.16"], "structure": {"about": "In Å, with z along the outward normal. The atoms with lines are numbered, and the rest of the species and the slab's nearest atoms follow.", "cell_ang": [[10.788, 0.0, 0.0], [-5.394, 9.343, 0.0], [0.0, 0.0, 21.0]], "atoms": ["Al1 0.00 0.00 0.00", "C2 -2.80 -4.65 -0.29", "C3 -0.09 -0.02 1.95", "Ru4 -4.14 0.80 -1.97", "Ru5 1.29 0.82 -2.00", "H -1.91 -4.11 0.13", "H -2.79 -5.66 0.17", "H -3.70 -4.14 0.12", "C -4.16 -0.76 -0.28", "H -3.28 -1.28 0.15", "H -5.07 -1.28 0.12", "H -4.16 0.26 0.16", "H 0.08 0.98 2.36", "H -1.06 -0.37 2.30", "H 0.67 -0.69 2.37", "Ru -5.49 -1.52 -1.97", "Ru -4.12 -3.91 -1.99", "Ru -1.46 -3.88 -1.99", "Ru -2.80 -1.49 -1.97", "Ru -2.79 -6.18 -1.98", "Ru -0.09 -1.56 -1.99", "Ru 1.25 -0.75 -4.05", "Ru 2.62 1.58 -4.08", "Ru -1.43 0.83 -1.99", "Ru -5.48 1.59 -4.05", "Ru -0.09 1.58 -4.06", "Ru -4.14 -0.76 -4.08", "Ru -2.79 1.58 -4.07", "Ru 3.93 0.81 -2.02", "Ru -5.46 3.13 -2.01", "Ru 2.59 -1.53 -2.00", "Ru -0.12 3.11 -2.00", "Ru -2.78 3.15 -2.01"]}, "run_times": ["the ground state of a slab in VASP, in PBEsol and then RPBE and then r²SCAN (77 atoms): 1,067 s on 16 vCPUs (AMD EPYC).", "a core hole of a slab in VASP, in PBEsol and then RPBE and then r²SCAN, 5 runs (77 atoms): 1,305 to 1,535 s each on 16 vCPUs (AMD EPYC, Intel Xeon)."]}